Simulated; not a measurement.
{"formula": "Mn2TeS6", "space_group": "C2/m", "property": "orbital make-up of the electronic states", "method": {"name": "r²SCAN+rVV10, with Löwdin's projections of the states", "program": "our DFT code", "known_error": "In our tests on 61 crystals, our DFT code and VASP agreed within 0.05 eV on a centre and 1 point on a share nine times in ten, but another choice of orbitals often changes a share by 10 to 60% of itself, and typically moves a centre by 0.1 eV, or by 0.3 for an early metal's d and 0.7 for a metal's p."}, "notes": ["Our DFT code projects the states on free atoms' orbitals, made orthogonal by Löwdin's method, and our own script averages over energy, so counts and shares are approximate.", "A shell's centre is the mean energy of the middle 80% of its filled states, over all its element's atoms, and its marks are the means around their 10% and 90% points. Its count includes its share of the bonds, so a formally empty shell has one too.", "Energies are from the valence-band top, and states are counted down to −12 eV, or −17 for Te 5s, Te 5p and S 3p. A shell may have gaps between its marks, so its centre is a mean and needn't be a level. Weight in a distant band can pull a mark far out, and the centre too.", "The shares of the highest filled and the lowest empty state are means over any states that are degenerate with them. Those within 0.3 eV can differ, since a flatter band nearby can outweigh that state.", "The rest of the states lies in shells that aren't named, such as most elements' outer s, or in no orbital, as between the atoms. Most metals' empty p shells aren't projected on, so their neighbours' counts and shares take in part of that weight.", "These states are calculated without spin–orbit coupling, which would split Te 5p.", "The remaining notes are on the crystal's structure and ground state.", "r²SCAN+rVV10 can choose the wrong magnetic order, or give one to a crystal that really has none."], "caution": "The crystal's structure or ground state is in some doubt; see the notes after the results.", "structure": {"cell": {"a": 15.129, "b": 3.488, "c": 7.239, "beta": 103.17}, "sites": [["Mn", "4i", 0.3295, 0, 0.6572], ["Te", "2a", 0, 0, 0], ["S", "4i", 0.1771, 0, 0.1234], ["S", "4i", 0.1724, 0, 0.5632], ["S", "4i", 0.4899, 0, 0.727]], "relaxed_in": "r²SCAN+rVV10", "starting_structure": "a calculated one from the Alexandria database"}, "values": {"filled_shells": {"Mn 3d": {"electrons_per_atom": 5.3, "centre_eV": -3.83, "lower_mark_eV": -5.4, "upper_mark_eV": -2.1}, "Te 5s": {"electrons_per_atom": 1.9, "centre_eV": -11.76, "lower_mark_eV": -16.0, "upper_mark_eV": -1.9}, "Te 5p": {"electrons_per_atom": 3.0, "centre_eV": null, "lower_mark_eV": null, "upper_mark_eV": -3.3}, "S 3p": {"electrons_per_atom": 4.5, "centre_eV": -3.44, "lower_mark_eV": -5.9, "upper_mark_eV": -1.3}}, "shares_within_0.3_eV_of_the_valence_band_top_percent": {"S 3p": 65, "Mn 3d": 18, "Te 5s": 12, "Te 5p": 1, "the rest": 3}, "shares_within_0.3_eV_of_the_conduction_band_bottom_percent": {"S 3p": 47, "Mn 3d": 43, "Te 5p": 4, "the rest": 6}, "shares_of_the_highest_filled_state_percent": {"S 3p": 68, "Mn 3d": 15, "Te 5s": 14, "the rest": 4}, "shares_of_the_lowest_empty_state_percent": {"S 3p": 49, "Mn 3d": 40, "Te 5p": 4, "the rest": 8}}, "ground_state": {"method": "r²SCAN+rVV10", "program": "our DFT code", "energy_above_hull_meV_per_atom": 64, "magnetic_order": "antiferromagnetic"}, "notes_on_the_results": {"notes": ["Part of Te 5p lies far down, among the s bands, which pull its lower mark down to −13.6 eV, and can pull its centre too, which comes out at −6.34 eV, so neither is given as a value.", "The remaining notes are on the crystal's structure and ground state.", "Calculated moments can open a gap as narrow as this crystal's in one that is really a metal, as r²SCAN's do in TaSe₂, though a real gap may also be wider."]}, "run_times": {"this_property": ["Our DFT code, r²SCAN+rVV10 single point with density of states (18 atoms, 108 k-points, 512-point k-mesh for the density of states, spin-polarised): 2.1 min on 16 vCPUs (AMD EPYC)."]}}